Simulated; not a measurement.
{"formula": "K3DySi2O7", "space_group": "P6_3/mcm", "property": "band gap", "method": {"name": "HSE06, without phonons or spin–orbit coupling", "program": "our DFT code", "known_error": "In our tests on crystals other than halides to which it gave 4 to 6 eV, HSE06 missed 14 measured band gaps by 0.4 eV on average, nearly always too narrow, and 28 edges of absorption by as much, either way."}, "notes": ["Real 4f levels can lie within the gap, and absorb light below it.", "The remaining notes are on the crystal's structure and ground state.", "Dy is calculated as trivalent, with its 4f electrons held in the core, so their moment and levels are left out. Its PAW file is pslibrary's, regenerated with an added f projector that was set by agreement with VASP."], "caution": "The crystal's structure or ground state is in some doubt; see the notes after the results.", "values": {"band_gap_eV": 5.32, "gap_type": "direct", "valence_top_at": "Γ", "conduction_bottom_at": "Γ", "least_direct_gap_eV": 5.32}, "structure": {"cell": {"a": 9.857, "c": 14.352}, "sites": [["K", "2b", 0, 0, 0], ["K", "4c", "1/3", "2/3", 0.25], ["K", "12k", 0.3319, 0, 0.0904], ["Dy", "2a", 0, 0, 0.25], ["Dy", "4d", "1/3", "2/3", 0], ["Si", "12k", 0.3416, 0, 0.6429], ["O", "6g", 0.5923, 0, 0.25], ["O", "12k", 0.1773, 0, 0.6476], ["O", "24l", 0.1554, 0.4773, 0.5918]], "relaxed_in": "r²SCAN", "starting_structure": "a measured one from the Crystallography Open Database"}, "ground_state": {"method": "r²SCAN", "program": "our DFT code", "energy_above_hull_meV_per_atom": 0, "band_gap_eV": 4.28, "magnetic_order_without_4f_moments": "none"}, "notes_on_the_results": {"notes": ["The remaining notes are on the crystal's structure and ground state.", "Learned potentials relaxed some other structures of this formula and put them higher, and DFT didn't calculate them, so one may still be lower."]}, "run_times": {"this_property": ["Our DFT code, HSE06 single point with band energies (78 atoms, 2×2×2 k-mesh, bands at 2 k-points): 12 min on 32 vCPUs (Intel Xeon)."]}}